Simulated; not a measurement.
{"formula": "La2CuFeO6", "space_group": "P2_1/c", "property": "Bader charges", "method": {"name": "r²SCAN+U (U = 3 eV on Cu and 2.5 eV on Fe), with Bader's analysis of the density", "program": "our DFT code", "known_error": "In our tests on over 100 crystals, our DFT code's and VASP's mean charges of an element differed by 0.01 e in the median, and by about 0.3 e at most, in perchlorates, where our DFT code's match a calculation with all the electrons."}, "notes": ["A Bader charge is not an oxidation state: in a salt it's usually smaller, and in an alloy it also counts how the atoms share the space.", "Our own script averages the atoms' charges, and gives any maximum of the density on a bond between two like atoms of a non-metal or metalloid to those atoms.", "The remaining notes are on the crystal's structure and ground state.", "In our tests on ten oxides and oxychlorides of divalent Cu, the gap in r²SCAN with a U missed measured ones by 0.4 eV on average, and was from 1.0 too narrow to 0.4 too wide.", "r²SCAN+U can choose the wrong magnetic order, or give one to a crystal that really has none.", "Where Cu is beyond divalent, the gap and the moments can be false: r²SCAN with a U gave both to LaCuO₃, whose films are paramagnetic metals (Wang et al., arXiv:2504.07369, 2025)."], "values": {"mean_charges_e": {"La": 2.16, "Cu": 1.35, "Fe": 1.9, "O": -1.26}, "mean_basin_volumes_Å3": {"La": 17.3, "Cu": 7.6, "Fe": 6.9, "O": 11.6}}, "structure": {"cell": {"a": 5.531, "b": 5.507, "c": 9.55, "beta": 125.39}, "sites": [["La", "4e", 0.255, 0.0249, 0.7497], ["Cu", "2a", 0, 0, 0], ["Fe", "2d", 0.5, 0, 0.5], ["O", "4e", 0.1824, 0.0096, 0.2515], ["O", "4e", 0.2629, 0.7223, 0.0368], ["O", "4e", 0.3148, 0.2249, 0.0371]], "relaxed_in": "r²SCAN+U (U = 3 eV on Cu and 2.5 eV on Fe)", "starting_structure": "a guess, made by putting other elements into another crystal's structure, and relaxing or resizing it with learned potentials"}, "ground_state": {"method": "r²SCAN+U", "program": "our DFT code", "energy_above_hull_meV_per_atom": 0, "magnetic_order": "ferrimagnetic"}, "run_times": {"this_property": ["Our DFT code, r²SCAN+U single point with Bader charges (20 atoms, 150 k-points, spin-polarised): 49 s on 16 vCPUs (AMD EPYC)."]}}